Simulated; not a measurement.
{"formula": "GdAg2", "space_group": "I4/mmm", "property": "Bader charges", "method": {"name": "r²SCAN, with Bader's analysis of the density", "program": "our DFT code", "known_error": "In our tests on over 100 crystals, our DFT code's and VASP's mean charges of an element differed by 0.01 e in the median, and by about 0.3 e at most, in perchlorates, where our DFT code's match a calculation with all the electrons."}, "notes": ["A Bader charge is not an oxidation state: in a salt it's usually smaller, and in an alloy it also counts how the atoms share the space.", "Our own script averages the atoms' charges, and gives any maximum of the density on a bond between two like atoms of a non-metal or metalloid to those atoms.", "Electrons between the atoms, as in an electride, count as an atom's unless the density has a maximum there.", "The remaining notes are on the crystal's structure and ground state.", "r²SCAN can choose the wrong magnetic order in a metal."], "values": {"mean_charges_e": {"Gd": 1.51, "Ag": -0.75}, "mean_basin_volumes_Å3": {"Gd": 18.1, "Ag": 23.6}}, "structure": {"cell": {"a": 3.747, "c": 9.299}, "sites": [["Gd", "2a", 0, 0, 0], ["Ag", "4e", 0, 0, 0.328]], "relaxed_in": "r²SCAN", "starting_structure": "a measured one from the Crystallography Open Database"}, "ground_state": {"method": "r²SCAN", "program": "our DFT code", "energy_above_hull_meV_per_atom": 0, "magnetic_order": "antiferromagnetic"}, "run_times": {"this_property": ["Our DFT code, r²SCAN single point with Bader charges (6 atoms, 1,944 k-points, spin-polarised): 35 s on 16 vCPUs (AMD EPYC)."]}}